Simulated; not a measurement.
{"formula": "Zr4GeSb", "space_group": "P4/mcc", "property": "relaxed structure and formation energy", "method": {"name": "r²SCAN", "program": "dft", "known_error": "On alloys and other crystals with few anions or none in our tests, it missed measured formation enthalpies by 0.05 eV per atom and volumes by 1.5% on average. Its competing phases and elements may have used any of our builds. Put on one zero, their energies agreed within 0.13 meV per atom in nine of ten, but about one magnetic run in fifty ended in another state."}, "notes": ["A learned potential took the relaxation's first steps, and DFT finished it. No distortion of lower symmetry was looked for, except any that an order of spins or orbitals brings, so the crystal may be unstable against one.", "The values with spin–orbit coupling rest on a further run, with no atom moved. All the others leave it out.", "The hull is built from a list of measured and predicted phases of these elements, in the same method. Most of those were relaxed by a learned potential and then loosely by DFT, which in a few left the potential's cell as it was.", "In our tests the cohesive energies of 22 transition metals missed by 0.4 eV per atom on average, and a compound carries its elements' errors in proportion.", "The states at the Fermi level are averaged over about 0.1 eV.", "The formation energy is relative to ω-Zr (lower in r²SCAN than its usual form), diamond Ge and rhombohedral Sb.", "Our list of phases has no other structure of this formula, so none was compared."], "structure": {"cell": {"a": 6.736, "c": 5.657}, "sites": [["Zr", "8m", 0.1452, 0.3359, 0], ["Ge", "2a", 0, 0, 0.25], ["Sb", "2c", 0.5, 0.5, 0.25]], "relaxed_in": "r²SCAN", "before_relaxation": {"source": "a calculated one from the Alexandria database", "space_group": "P4/mcc", "cell": {"a": 6.754, "c": 5.685}, "sites": [["Zr", "8m", 0.1452, 0.3361, 0], ["Ge", "2a", 0, 0, 0.25], ["Sb", "2c", 0.5, 0.5, 0.25]]}}, "values": {"formation_energy_eV_per_atom": -0.715, "energy_above_hull_meV_per_atom": 86, "cohesive_energy_eV_per_atom": 5.58, "band_gap_eV": 0.0, "states_at_fermi_level_per_eV_per_atom": 0.39, "unenhanced_sommerfeld_coefficient_mJ_per_K2_per_mol_of_atoms": 0.91, "density_g_per_cm3": 7.24, "volume_Å3_per_atom": 21.39, "magnetic_order": "none", "formation_energy_with_spin_orbit_eV_per_atom": -0.715, "band_gap_with_spin_orbit_eV": 0.0, "states_at_fermi_level_with_spin_orbit_per_eV_per_atom": 0.39, "dimensions_of_bonding": 3, "is_polar": false, "nearest_neighbours_Å": {"Ge–Ge": 2.83, "Sb–Sb": 2.83, "Zr–Ge": 2.84}, "neighbours": {"Zr": "2 Ge at 2.84 Å, 11 Zr (1 at 2.95 and 10 at 3.36 to 3.72 Å) and 2 Sb at 2.99 Å", "Ge": "2 Ge at 2.83 Å and 8 Zr at 2.84 Å", "Sb": "2 Sb at 2.83 Å and 8 Zr at 2.99 Å"}, "lowest_mixture_of_other_formulas": [{"formula": "Zr6GeSb2", "space_group": "P-62m", "share_of_atoms": 0.75, "formation_energy_eV_per_atom": -0.798, "structure_is_by_analogy": true}, {"formula": "Zr2Ge", "space_group": "I4/mcm", "share_of_atoms": 0.25, "formation_energy_eV_per_atom": -0.806, "structure_is_by_analogy": true}], "energy_above_that_mixture_meV_per_atom": 86}, "notes_on_the_results": {"notes": ["No lower state came from starting with parallel spins."]}, "run_times": {"relaxation_and_ground_state": ["The learned potential PET-MAD, first guess at the structure, which DFT may not use (12 atoms): 15 s on 4 vCPUs (AMD EPYC).", "r²SCAN single point, 5 runs (12 atoms): from 12 s (36 k-points, spin-polarised) to 45 s (360 k-points) on 4 vCPUs, summing to 2.2 min.", "r²SCAN relaxation, 2 runs (12 atoms): 10 s (144 k-points, 6 steps) and 12 s (360 k-points, 4 steps) on 16 vCPUs (AMD EPYC).", "r²SCAN single point with band energies (12 atoms, 160 k-points, bands at 108 k-points): 9 s on 16 vCPUs (AMD EPYC).", "r²SCAN single point with density of states (12 atoms, 5×5×5 k-mesh, 10×10×10 k-mesh for the density of states): 13 s on 16 vCPUs (AMD EPYC).", "r²SCAN+SOC single point with density of states (12 atoms, 5×5×5 k-mesh, 10×10×10 k-mesh for the density of states): 33 s on 16 vCPUs (AMD EPYC).", "Together these used 30 vCPU-minutes."]}}